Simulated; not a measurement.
{"formula": "Nb3SBr4Cl3", "space_group": "P3m1", "property": "refractive index and optical absorption", "method": {"name": "r²SCAN+rVV10 by independent particles, moved to HSE06's gap, without excitons, local fields, phonons or spin–orbit coupling", "program": "dft", "known_error": "In our tests on 54 crystals with direct gaps over 1.2 eV, it missed the refractive index measured below the gap by 3% on average, while Abbe numbers were about a quarter too high, and absorption near the edge was often only half the measured."}, "notes": ["Local fields would lower the index and the absorption most for light polarised perpendicular to its layers. In our tests on four layered semiconductors, that index less the one within the layers was 0.2 to 0.6 too high, so a large birefringence may be half the real one, and a small one many times too small or of the wrong sign.", "The onsets share the error of HSE06's gap. We have no test on such crystals, and in our tests on other compounds of early transition metals HSE06 was usually wider than the measured gap, mostly an edge of absorption, by 0.4 to 1.0 eV."], "caution": "The crystal's structure or ground state is in some doubt; see the notes after the results.", "structure": {"cell": {"a": 7.018, "c": 6.182}, "sites": [["Nb", "3d", 0.1347, 0.8653, 0], ["S", "1a", 0, 0, 0.2815], ["Br", "1b", "1/3", "2/3", 0.7659], ["Br", "3d", 0.5024, 0.4976, 0.2346], ["Cl", "3d", 0.8346, 0.1654, 0.7484]], "relaxed_in": "r²SCAN+rVV10", "starting_structure": "a calculated one, made by putting other elements into a structure from the Materials Project or the Crystallography Open Database and relaxing it with the learned potential PET-OMat"}, "values": {"refractive_index_at_long_wavelengths": 2.58, "electronic_permittivity": 6.63, "refractive_index_at_589_nm": 2.37, "refractive_index_at_589_nm_by_polarisation": {"across c": 2.3, "along c": 2.55}, "birefringence_at_long_wavelengths": 0.414, "birefringence_at_589_nm": 0.251, "abbe_number": null, "onset_of_direct_absorption_at_1_per_μm_eV": 1.71, "onset_above_band_gap_eV": 0.0, "onset_of_direct_absorption_at_10_per_μm_eV": 1.88, "direct_absorption_at_589_nm_per_μm": 7.6, "efficiency_of_an_ideal_solar_cell_0.5_μm_thick_by_direct_absorption_percent": 27.5}, "ground_state": {"method": "r²SCAN+rVV10", "program": "dft", "energy_above_hull_meV_per_atom": 0, "magnetic_order": "none"}, "notes_on_the_results": {"notes": ["Every transition is moved up by 0.68 eV, which makes the least direct gap 1.71 eV, as in HSE06. That is also its band gap.", "The transition across r²SCAN+rVV10's least direct gap, at M, is weak: its Kane energy 2|p|²/m is 0.09 eV, as a mean over polarisations (0.13 across c and 0.01 along c). The first transition at that point whose mean Kane energy is 1 eV or more lies 2.20 eV higher.", "Some polarisation reaches 1 per μm at 1.71 eV, and at 2.35 eV all of them do, a spread of 0.64 eV. By axis, it is first reached at 1.71 eV across c and 2.29 eV along c. In between, the strongest absorption falls back to 0.31 per μm, at 2.28 eV.", "Up to 9 eV, the mean ε₂, smoothed by 0.1 eV, has 6 peaks, of which the lowest in energy and the most prominent are 3.2 at 2.0 eV, 2.4 at 2.7 eV, 8.2 at 4.0 eV and 8.2 at 7.2 eV.", "Light of 589 nm lies above the direct gap, so the index there is the real part of a complex one, which we haven't tested and which can change fast with the wavelength. The mean index doesn't rise from 656 nm to 486, where it is 2.99 and 2.86, so it has no Abbe number.", "Sunlight (AM1.5G) offers 22.1 mA/cm² above the band gap of 1.71 eV, of which a film 500 nm thick on a mirror, with no reflection at its front, absorbs 21.2. With only the radiative loss of a perfect absorber with that gap, a film's efficiency would be 27.5%.", "The remaining notes are on the crystal's structure and ground state.", "At its size, the gap in r²SCAN+rVV10 is typically 20 to 40% too narrow, by our tests, and can be under half the real one."]}, "run_times": {"this_property": ["HSE06 single point with band energies (11 atoms, 80 k-points, bands at 4 k-points): 22 s on 16 vCPUs (AMD EPYC).", "r²SCAN+rVV10 single point with independent-particle optics (11 atoms, 80 k-points, 111 bands, k·p interpolation between the k-points): 56 s on 4 vCPUs (Intel Xeon).", "r²SCAN+rVV10 single point with independent-particle optics (11 atoms, 80 k-points, 1 k-point for the optics, 32 empty bands): 45 s on 4 vCPUs (Intel Xeon).", "Together these used 13 vCPU-minutes."]}}